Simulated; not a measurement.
{"formula": "Zn", "space_group": "P6_3/mmc", "property": "the elastic constants, and the bulk, shear and Young's moduli", "method": {"name": "small strains, starting from the crystal as relaxed in PBE", "program": "our DFT code", "run_in": "PBE", "as_run": ["Our DFT code strained the relaxed crystal, in PBE."], "by_quantity": ["bulk modulus: PBE, Hill's mean"], "in_general": "The cell is strained slightly along each independent direction, its atoms are relaxed, and the elastic constants are read from the stresses, in the ground state's own method and magnetic order. The moduli are Hill's means for a dense polycrystal at 0 K. They say how a perfect crystal gives at first, and nothing of when it yields or breaks. Our DFT code, VASP or ABINIT gives the forces and stresses, and our own scripts fit the constants to them. Outside our DFT code they also relax the atoms, and they correct VASP's stress for its cutoff."}, "notes": ["Our DFT code strained the relaxed crystal, in PBE."], "structure": {"cell": {"a": 2.65, "c": 5.005}, "sites": [["Zn", "2c", "1/3", "2/3", 0.25]], "relaxed_in": "PBE", "starting_structure": "a measured one from the Crystallography Open Database"}, "values": {"bulk_modulus_in_GPa": 66, "shear_modulus_in_GPa": 38, "Young's_modulus_in_GPa": 95}, "notes_on_the_results": {"notes": ["Elastic constants in GPa (atoms relaxed under strains of about 2%, x along a and y in the plane of a and b): C₁₁ = 168, C₁₂ = 44.4, C₁₃ = 48.5, C₃₃ = 58.7, C₄₄ = 33.6.", "A polycrystal, by Hill's mean: bulk modulus 66.2 GPa, shear modulus 37.9 GPa, Young's modulus 95.4 GPa, Poisson's ratio 0.26."]}, "run_times": {"this_calculation": ["Our DFT code, PBE relaxation in a fixed cell for the elastic constants, 2 runs (2 atoms, 15,376 k-points, 1 step): 4 to 5 s each on 4 vCPUs (AMD EPYC).", "Our DFT code, PBE relaxation in a fixed cell for the elastic constants, 2 runs (2 atoms, 15,376 k-points): 7 s (1 step) and 15 s (3 steps) on 16 vCPUs (AMD EPYC).", "Together these used 6.5 vCPU-minutes."]}}